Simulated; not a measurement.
{"formula": "CeHIBr", "space_group": "P-3m1", "property": "orbital make-up of the electronic states", "method": {"name": "r²SCAN+rVV10, with Löwdin's projections of the states", "program": "our DFT code", "known_error": "In our tests on 61 crystals, our DFT code and VASP agreed within 0.05 eV on a centre and 1 point on a share nine times in ten, but another choice of orbitals often changes a share by 10 to 60% of itself, and typically moves a centre by 0.1 eV, or by 0.3 for an early metal's d and 0.7 for a metal's p."}, "notes": ["Our DFT code projects the states on free atoms' orbitals, made orthogonal by Löwdin's method, and our own script averages over energy, so counts and shares are approximate.", "A shell's centre is the mean energy of the middle 80% of its filled states, over all its element's atoms, and its marks are the means around their 10% and 90% points. Its count includes its share of the bonds, so a formally empty shell has one too.", "Energies are from the valence-band top, and states are counted down to −12 eV, or −17 for Ce 5d, I 5p and Br 4p. A shell may have gaps between its marks, so its centre is a mean and needn't be a level. Weight in a distant band can pull a mark far out, and the centre too.", "The shares of the highest filled and the lowest empty state are means over any states that are degenerate with them. Those within 0.3 eV can differ, since a flatter band nearby can outweigh that state.", "The rest of the states lies in shells that aren't named, such as most elements' outer s, or in no orbital, as between the atoms. Most metals' empty p shells aren't projected on, so their neighbours' counts and shares take in part of that weight.", "The d shell of Ce is wide enough to take in part of the neighbours' states, so its weight in the filled states can be too high.", "These states are calculated without spin–orbit coupling, which would split Br 4p, Ce 4f and I 5p.", "The remaining notes are on the crystal's structure and ground state.", "r²SCAN leaves the 4f electron of trivalent Ce at the Fermi level, which can make an insulator a metal. A partly filled 4f shell has several states in r²SCAN, and a calculation can end in one that is up to 0.1 eV per atom above the lowest.", "r²SCAN+rVV10 can choose the wrong magnetic order, or give one to a crystal that really has none."], "caution": "The crystal's structure or ground state is in some doubt; see the notes after the results.", "values": {"filled_shells": {"Ce 5d": {"electrons_per_atom": 1.8, "centre_eV": null, "lower_mark_eV": null, "upper_mark_eV": -2.2}, "Ce 4f": {"electrons_per_atom": 1.2, "centre_eV": -0.26, "lower_mark_eV": -2.6, "upper_mark_eV": 0.0}, "H 1s": {"electrons_per_atom": 1.2, "centre_eV": -3.32, "lower_mark_eV": -4.9, "upper_mark_eV": -2.2}, "I 5p": {"electrons_per_atom": 5.2, "centre_eV": -2.91, "lower_mark_eV": -4.2, "upper_mark_eV": -2.0}, "Br 4p": {"electrons_per_atom": 5.3, "centre_eV": -3.77, "lower_mark_eV": -4.8, "upper_mark_eV": -2.8}}, "shares_within_0.3_eV_of_the_valence_band_top_percent": {"Ce 4f": 98, "I 5p": 1}, "shares_within_0.3_eV_of_the_conduction_band_bottom_percent": {"Ce 4f": 97, "Ce 5d": 1, "I 5p": 1, "Br 4p": 1}, "shares_of_the_highest_filled_state_percent": {"Ce 4f": 95, "I 5p": 4, "Br 4p": 1}, "shares_of_the_lowest_empty_state_percent": {"Ce 4f": 97, "Ce 5d": 1, "the rest": 1}, "other_spins_edge_below_the_valence_band_top_eV": 1.66, "other_spins_edge_above_the_conduction_band_bottom_eV": 0.78, "top_and_bottom_have_opposite_spins": false}, "structure": {"cell": {"a": 4.101, "c": 14.719}, "sites": [["Ce", "2c", 0, 0, 0.2336], ["H", "2d", "1/3", "2/3", 0.2361], ["I", "2d", "1/3", "2/3", 0.6171], ["Br", "2d", "1/3", "2/3", 0.8958]], "relaxed_in": "r²SCAN+rVV10", "starting_structure": "a calculated one from the Open Quantum Materials Database"}, "ground_state": {"method": "r²SCAN+rVV10", "program": "our DFT code", "energy_above_hull_meV_per_atom": 0, "magnetic_order": "ferromagnetic", "kind_of_order_is_decided_in_this_method": false}, "notes_on_the_results": {"notes": ["Part of Ce 5d lies far down, among the s bands, which pull its lower mark down to −9.3 eV, and can pull its centre too, which comes out at −3.62 eV, so neither is given as a value.", "The remaining notes are on the crystal's structure and ground state.", "The magnetic order is undecided, since the lowest states are too close to rank with confidence.", "Beside the open 4f shell of trivalent Ce, the gap in r²SCAN+rVV10 usually opens at the 4f levels, and one of this size was typically a third of HSE06's in our tests."]}, "run_times": {"this_property": ["Our DFT code, r²SCAN+rVV10 single point with density of states, with its SCF unconverged (32 atoms, 48 k-points, 224-point k-mesh for the density of states, spin-polarised): 7.2 min on 16 vCPUs (AMD EPYC).", "Our DFT code, r²SCAN+rVV10 single point with density of states (32 atoms, 48 k-points, 224-point k-mesh for the density of states, spin-polarised): 23 min on 32 vCPUs (Intel Xeon).", "Together these used 14 vCPU-hours."]}}